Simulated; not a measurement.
{"formula": "HfIr3Zn2", "space_group": "Cmmm", "property": "Bader charges", "method": {"name": "r²SCAN, with Bader's analysis of the density", "program": "our DFT code", "known_error": "In our tests on over 100 crystals, our DFT code's and VASP's mean charges of an element differed by 0.01 e in the median, and by about 0.3 e at most, in perchlorates, where our DFT code's match a calculation with all the electrons."}, "notes": ["Sites are numbered by element in the order of the structure's list, and are given only where an element's atoms differ by 0.05 e or more.", "A Bader charge is not an oxidation state: in a salt it's usually smaller, and in an alloy it also counts how the atoms share the space.", "Our own script averages the atoms' charges, and gives any maximum of the density on a bond between two like atoms of a non-metal or metalloid to those atoms.", "Electrons between the atoms, as in an electride, count as an atom's unless the density has a maximum there.", "The values leave out spin–orbit coupling."], "structure": {"cell": {"a": 4.396, "b": 13.164, "c": 6.12}, "sites": [["Hf", "4i", 0, 0.1607, 0], ["Ir", "4k", 0, 0, 0.2665], ["Ir", "8n", 0, 0.3346, 0.2606], ["Zn", "2b", 0.5, 0, 0], ["Zn", "2c", 0.5, 0, 0.5], ["Zn", "4j", 0, 0.1697, 0.5]], "relaxed_in": "r²SCAN", "starting_structure": "a calculated one from the Alexandria database"}, "values": {"mean_charges_e": {"Hf": 1.85, "Ir": -0.99, "Zn": 0.55}, "charges_of_unlike_sites_e": {"Ir1": -0.91, "Ir2": -1.02, "Zn1": 0.53, "Zn2": 0.58, "Zn3": 0.56}, "mean_basin_volumes_Å3": {"Hf": 11.2, "Ir": 19.0, "Zn": 10.1}}, "ground_state": {"method": "r²SCAN", "program": "our DFT code", "energy_above_hull_meV_per_atom": 23, "magnetic_order": "none"}, "run_times": {"this_property": ["Our DFT code, r²SCAN single point with Bader charges (12 atoms, 480 k-points): 51 s on 4 vCPUs (AMD EPYC)."]}}